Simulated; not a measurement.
{"formula": "CaAgBiS3", "space_group": "P2_1/m", "property": "elastic stiffness", "method": {"name": "r²SCAN, from the stresses under strains of about 1% with the atoms relaxed, at 0 K", "program": "dft", "known_error": "In our tests of r²SCAN on semiconductors and insulators without moments, the bulk modulus was typically 6% from the measured one (167 crystals), and the shear modulus 4%, mostly too high (57)."}, "notes": ["The constants are the independent ones, in Voigt's notation, with x along a and y in the plane of a and b.", "The first three moduli are a polycrystal's, as Hill's means of Reuss's and Voigt's bounds, and they give the sound speeds and the Debye temperature. The hydrostatic bulk modulus is a single crystal's, in the limit of zero pressure. The minimum conductivity is Cahill's estimate of what vibrations alone would carry in the same solid fully disordered, at high temperature, and isn't the crystal's.", "An elastically stable crystal can still have unstable vibrations.", "The values leave out spin–orbit coupling.", "The remaining notes are on the crystal's structure and ground state.", "r²SCAN puts Cu's and Ag's filled d levels too high, so such a compound's gap is typically 0.6 to 1.1 eV too narrow, and can close.", "With spin–orbit coupling a gap in r²SCAN is usually too narrow, so it needn't be nearer the real one than the gap without."], "values": {"bulk_modulus_GPa": 47.8, "shear_modulus_GPa": 21.1, "young_modulus_GPa": 55.1, "poisson_ratio": 0.31, "elastically_stable": true, "elastic_constants_GPa": {"C11": 56.9, "C12": 27.0, "C13": 37.7, "C22": 105, "C23": 35.2, "C33": 90.5, "C44": 11.3, "C55": 21.9, "C66": 31.0, "C15": -6.5, "C25": -0.2, "C35": -6.7, "C46": -1.0}, "density_g_per_cm3": 5.34, "hydrostatic_bulk_modulus_GPa": 45.4, "bulk_modulus_bounds_GPa": [45.4, 50.3], "shear_modulus_bounds_GPa": [19.1, 23.0], "universal_anisotropy_index": 1.1, "bulk_over_shear_modulus": 2.27, "young_moduli_along_x_y_z_GPa": [38.8, 87.3, 61.9], "linear_compressibilities_along_x_y_z_per_TPa": [13.2, 4.75, 4.08], "longitudinal_sound_speed_km_per_s": 3.77, "transverse_sound_speed_km_per_s": 1.99, "mean_sound_speed_km_per_s": 2.22, "debye_temperature_K": 231, "minimum_lattice_thermal_conductivity_W_per_m_K": 0.53}, "structure": {"cell": {"a": 8.244, "b": 3.981, "c": 8.778, "beta": 102.09}, "sites": [["Ag", "2e", 0.0972, 0.25, 0.0843], ["Ca", "2e", 0.186, 0.25, 0.7346], ["Bi", "2e", 0.6709, 0.25, 0.6654], ["S", "2e", 0.0979, 0.25, 0.3795], ["S", "2e", 0.5812, 0.25, 0.3478], ["S", "2e", 0.754, 0.25, 0.0151]], "relaxed_in": "r²SCAN", "starting_structure": "a calculated one from the Alexandria database"}, "ground_state": {"method": "r²SCAN", "program": "dft", "energy_above_hull_meV_per_atom": 97, "magnetic_order": "none"}, "run_times": {"this_property": ["r²SCAN relaxation in a fixed cell for the elastic constants, 9 runs (12 atoms, 72 k-points): from 10 s (5 steps) to 22 s (6 steps) on 16 vCPUs (AMD EPYC), summing to 2.7 min."]}}